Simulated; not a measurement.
{"formula": "Sr2MgAu3In4", "space_group": "P-4m2", "property": "plasma frequency and Fermi velocity", "method": {"name": "r²SCAN", "program": "The DFT code and BoltzTraP2 26.3.1", "known_error": "In our tests on 28 metals, its plasma frequencies missed the measured ones by 13% in the median and were mostly too high, most of all in the magnets Fe and FeSn, at 1.7 and 2.6 times the measured."}, "notes": ["BoltzTraP2 interpolated the bands from 528 irreducible k-points. The sums over the Fermi surface are at 300 K, without spin–orbit coupling. The plasma frequency is Drude's, unscreened. All electrons are taken to have one mean free path λ, which isn't calculated. Correlations that make electrons heavier are left out."], "values": {"plasma_frequency_eV": 5.47, "rms_fermi_velocity_1e5_m_per_s": 7.71, "resistivity_times_mean_free_path_1e-16_ohm_m2": 13.1, "lowest_plasma_frequency_eV": 4.85, "highest_plasma_frequency_eV": 5.75, "resistivity_times_mean_free_path_along_best_axis_1e-16_ohm_m2": 11.5, "resistivity_times_mean_free_path_along_worst_axis_1e-16_ohm_m2": 18.3}, "structure": {"cell": {"a": 4.517, "c": 12.344}, "sites": [["Sr", "2g", 0, 0.5, 0.2585], ["Mg", "1a", 0, 0, 0], ["Au", "1b", 0.5, 0.5, 0], ["Au", "2g", 0, 0.5, 0.6378], ["In", "1c", 0.5, 0.5, 0.5], ["In", "1d", 0, 0, 0.5], ["In", "2g", 0, 0.5, 0.8582]], "relaxed_in": "r²SCAN", "starting_structure": "a calculated one from the Alexandria database"}, "ground_state": {"method": "r²SCAN", "program": "dft", "energy_above_hull_meV_per_atom": 64, "magnetic_order": "none"}, "notes_on_the_results": {"notes": ["The plasma frequency is 5.75 eV in the ab plane and 4.85 along c, with a root mean square of 5.47. On their own k-mesh, these sums have 0.48 states per eV and atom at the Fermi level.", "The resistivity times λ is 11.5 × 10⁻¹⁶ Ω m² in the ab plane and 18.3 along c, with a harmonic mean of 13.1."]}, "run_times": {"this_property": ["r²SCAN single point with band energies (10 atoms, 196 k-points, bands at 42 k-points): 33 s on 4 vCPUs (AMD EPYC).", "r²SCAN single point with band energies, 6 runs (10 atoms, 196 k-points): from 18 s (bands at 98 k-points) to 53 s (bands at 320 k-points) on 16 vCPUs (AMD EPYC), summing to 3.5 min.", "BoltzTraP2, band interpolation and Boltzmann transport, 4 runs (10 atoms, 9 bands): from 6 s (42 irreducible k-points) to 11 s (528 irreducible k-points) on 4 vCPUs, summing to 35 s.", "Together these used 61 vCPU-minutes."]}}